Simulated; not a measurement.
{"formula": "HfAgIn2", "space_group": "P4/mmm", "property": "optical response and colour of a metal", "method": {"name": "r²SCAN", "program": "dft", "known_error": "In our tests on 21 metals, its reflectance near 633 nm missed the measured one by 4 percentage points in the median, but by 19 to 28 in copper, TiN and AuAl₂, and in an earlier test by 38 in VN."}, "notes": ["The spectrum is that of independent particles, without local fields or spin–orbit coupling. The free electrons' damping isn't calculated, but taken as 0.1 eV. The transitions between bands are smeared by 0.1 eV, and their lifetimes, which would smooth peaks and dips, are left out.", "A reflectance is a flat surface's at normal incidence, and the colour is that of its mirror reflection in daylight. They and ε are means over polarisations. The film is free-standing and has that mean ε, and the sunlight is AM1.5G. The sphere is far smaller than the wavelength, and a value for a range is a mean over photon energy. The dip is the lowest clear local minimum from 390 to 750 nm, and its place is only rough.", "r²SCAN puts the filled d bands of Ag too high, so any transitions from them begin too low, in a true metal by some tenths of an eV.", "The lowest plasmon is taken as the first energy at which ε₁ rises through zero with an ε₂ under 2, or under 5 if that zero is sharp. The strongest peak of energy loss can lie far higher. Over 8 eV ε₁ often grazes zero, so the plasmon can be many eV wide, and another zero could have counted. Its energy hasn't been tested against measurement."], "caution": "The crystal's structure or ground state is in some doubt; see the notes after the results.", "structure": {"cell": {"a": 3.16, "c": 8.248}, "sites": [["Hf", "1a", 0, 0, 0], ["Ag", "1b", 0, 0, 0.5], ["In", "2h", 0.5, 0.5, 0.26]], "relaxed_in": "r²SCAN", "starting_structure": "a calculated one from the Alexandria database"}, "values": {"unscreened_plasma_energy_of_free_electrons_eV": 4.89, "least_unscreened_plasma_energy_over_polarisations_eV": 4.69, "polarisation_of_plasmon_and_onset": "none, as they are those of the mean ε", "lowest_plasmon_eV": 12.73, "interband_onset_eV": null, "reflectance_percent": {"450 nm": 57, "550 nm": 56, "633 nm": 58, "650 nm": 58}, "permittivity_at_633_nm": {"ε1": 3.9, "ε2": 30}, "dip_in_reflectance": {"wavelength_nm": 500, "reflectance_percent": 54}, "interband_ε2": {"0.5 eV": 22, "0.75 eV": 23, "1 eV": 28, "1.25 eV": 27, "1.5 eV": 26, "2 eV": 29, "3 eV": 23, "5 eV": 5.0}, "colour_CIELAB": {"L*": 80, "a*": 2, "b*": 0, "C*": 2}, "sunlight_absorbed_by_an_opaque_piece_percent": 42, "daylight_through_a_10_nm_film_percent": 17, "width_of_hyperbolic_range_eV": 0.0, "absorption_of_a_small_sphere_in_water_um2_per_um3": {"400 to 700 nm": 10, "700 to 1350 nm": 4.6}, "mean_interband_ε2_from_800_to_2500_nm": 25}, "ground_state": {"method": "r²SCAN", "program": "dft", "energy_above_hull_meV_per_atom": 61, "magnetic_order": "none"}, "notes_on_the_results": {"notes": ["The free electrons' plasma energy is 4.89 eV (5.0 across c and 4.7 along c). The mean ε₁ first rises through zero at 0.85 eV, but with an ε₂ of 30 that is too damped to count as a plasmon. The lowest zero that is sharp, or has little loss, is the plasmon at 12.73 eV.", "Up to 8 eV, the mean ε₂ of the transitions between bands has a local peak of 30 at 1.9 eV. It is already over 1 at 0.3 eV, the lowest energy that is looked at, so no onset is given. A clear window, in which it stays under 1 just above the plasmon, is looked for only where the plasmon lies under 5 eV.", "The absorption of a small sphere of it in water has no strong, clear peak between 0.5 and 5 eV, but rises to 69 μm² per μm³ by 5 eV. The sphere's plasmon needs ε₁ near −3.5 and a small ε₂.", "From 2.12 eV to 2.54 eV, ε₁ is negative for one polarisation and positive for another, and that is the widest of several such stretches. But to count as hyperbolic it has to be larger in size than ε₂ in both, and no such range is 0.05 eV wide. Within that stretch it comes nearest at 2.32 eV, where ε is 2.6 + 23i across c and −1.9 + 24i along c.", "The remaining notes are on the crystal's structure and ground state.", "Another structure of this formula, one from Alexandria in space group P4/mmm too but with its atoms arranged differently, lies 49 meV per atom below the crystal."]}, "run_times": {"this_property": ["r²SCAN single point with independent-particle optics (4 atoms, 726 k-points, 363-point k-mesh for the optics, 66 bands, k·p interpolation between the k-points): 87 s on 4 vCPUs (Intel Xeon)."]}}